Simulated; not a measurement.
{"formula": "Ag4MnSe4", "space_group": "I-42m", "property": "magnetocrystalline anisotropy and orbital moments", "method": {"name": "r²SCAN with spin–orbit coupling, in the projected form, by second variation, summed by tetrahedra", "program": "dft", "known_error": "On 20 ferromagnetic metals in our tests, given their measured structures and orders, it had the measured easy direction for 16 and the anisotropy constant within a factor of two for 10, but another order can reverse its sign. r²SCAN has no unique form for spins that can tilt. On 60 random magnets with small cells, in the DFT code but with smearing, older PAW data and coarser k-meshes, the spin–orbit part in its multicollinear form, which we trust less, differed from the projected form's by a median of 21%, and had the other sign for 6. In the projected form, second variation came within 10% of self-consistent runs for 56 of the 58 of those that had both."}, "notes": ["The anisotropy is for 0 K, and includes the dipolar energy. We haven't tested the orbital moments against measurements.", "An element's sites are numbered as they come in the structure.", "The remaining notes are on the crystal's structure and ground state.", "r²SCAN can give a metal moments that are too large, or that the real one lacks, and can choose the wrong order."], "values": {"anisotropy_constant_MJ_per_m3": -1.01, "anisotropy_energy_meV_per_magnetic_atom": -1.3, "easy_plane_at_right_angles_to": "c", "direction_is_clear_of_the_k_point_error": true, "spin_magnetisation_T": 0.18, "orbital_moments_μB": {"spins along c": {"Ag1": 0.002, "Ag2": 0.007, "Mn": 0.016, "Se": 0.006}, "spins along a": {"Ag1": 0.004, "Ag2": 0.006, "Mn": 0.03, "Se": 0.013}}}, "structure": {"cell": {"a": 6.076, "c": 10.967}, "sites": [["Ag", "4c", 0, 0.5, 0], ["Ag", "4e", 0, 0, 0.369], ["Mn", "2a", 0, 0, 0], ["Se", "8i", 0.2037, 0.2037, 0.1477]], "relaxed_in": "r²SCAN", "starting_structure": "a calculated one from the Alexandria database"}, "ground_state": {"method": "r²SCAN", "program": "dft", "energy_above_hull_meV_per_atom": 82, "magnetic_order": "ferromagnetic"}, "notes_on_the_results": {"notes": ["Spin–orbit coupling is added to the collinear state by second variation. In r²SCAN the spin moments within atomic spheres are Ag1 −0.04, Ag2 −0.05, Mn 3.48, Se −0.10 μB.", "The spins lie in the plane at right angles to c. Along c they cost 1.27 meV per magnetic atom more, so K = −1.01 MJ/m³, to within about 0.03 from the k-points and how they are summed.", "In meV per magnetic atom, the energy along a less that along c is made of −1.23 from spin–orbit coupling in second variation with smearing, −0.04 from removing the smearing and +0.00 from the dipolar fields between the atoms (without a sample's shape). Half the change in each element's spin–orbit energy is Ag +0.15, Mn −0.11, Se −1.24. That splits what two elements cause together equally between them, and would add up to the first part if second order were exact.", "Orbital moments are means over a site's atoms, projected on orthogonalised (Löwdin) atomic orbitals, in second variation, and positive where parallel to the atom's spin.", "The anisotropy field 2|K|/M would be 14.3 T, but no field, magnetic hardness or energy product is given as a value where μ₀M is under 0.2 T.", "The dipolar part is summed over the spin density of the run without spin–orbit coupling. It leaves out each atom's field on itself, taking an atom to be all the points that lie nearest to it. With touching spheres as the atoms, it would be −0.01 meV per magnetic atom, in place of +0.00.", "In its projected form, r²SCAN sees the spin density only along the direction that is being tested, so a tilt of the spins away from that direction has no exchange field.", "The finest k-mesh has 1,728 points. The directions' energies are summed on it by tetrahedra, which have no smearing but converge more slowly with the k-mesh. The density, the spin and orbital moments and the elements' shares have a Gaussian smearing of 0.1 eV. The PAW data and the cutoff, of 528 eV, are the defaults of the DFT code."]}, "run_times": {"this_property": ["r²SCAN single point (9 atoms, 6×6×6 k-mesh, spin-polarised): 41 s on 4 vCPUs (Intel Xeon).", "NumPy and SciPy, dipolar sum over the spin density: 6 s on 4 vCPUs (Intel Xeon).", "r²SCAN single point with force-theorem magnetic anisotropy, continued from the converged state (9 atoms, 6×6×6 k-mesh, 12×12×12 k-mesh for the non-self-consistent bands, spin-polarised): 4.7 min on 4 vCPUs (Intel Xeon).", "Together these used 22 vCPU-minutes."]}}